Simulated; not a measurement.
{"formula": "Tl2LaAcS4", "space_group": "P2/m", "property": "Bader charges", "method": {"name": "r²SCAN+rVV10, with Bader's analysis of the density", "program": "our DFT code", "known_error": "In our tests on over 100 crystals, our DFT code's and VASP's mean charges of an element differed by 0.01 e in the median, and by about 0.3 e at most, in perchlorates, where our DFT code's match a calculation with all the electrons."}, "notes": ["A Bader charge is not an oxidation state: in a salt it's usually smaller, and in an alloy it also counts how the atoms share the space.", "Our own script averages the atoms' charges, and gives any maximum of the density on a bond between two like atoms of a non-metal or metalloid to those atoms.", "The values leave out spin–orbit coupling.", "The remaining notes are on the crystal's structure and ground state.", "The gap in r²SCAN+rVV10 is typically 20 to 30% too narrow, by our tests."], "structure": {"cell": {"a": 7.506, "b": 4.332, "c": 7.754, "beta": 108.81}, "sites": [["Tl", "1a", 0, 0, 0], ["Tl", "1e", 0.5, 0.5, 0], ["La", "1f", 0, 0.5, 0.5], ["Ac", "1g", 0.5, 0, 0.5], ["S", "2m", 0.2298, 0, 0.7099], ["S", "2n", 0.2551, 0.5, 0.2869]], "relaxed_in": "r²SCAN+rVV10", "starting_structure": "a calculated one from the Alexandria database"}, "values": {"mean_charges_e": {"Tl": 0.59, "La": 1.92, "Ac": 2.05, "S": -1.29}, "mean_basin_volumes_Å3": {"Tl": 32.0, "La": 21.6, "Ac": 24.7, "S": 32.1}}, "ground_state": {"method": "r²SCAN+rVV10", "program": "our DFT code", "energy_above_hull_meV_per_atom": 30, "magnetic_order": "none"}, "run_times": {"this_property": ["Our DFT code, r²SCAN+rVV10 single point with Bader charges (8 atoms, 168 k-points): 39 s on 4 vCPUs (Intel Xeon)."]}}